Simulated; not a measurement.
{"molecule": "YFCl2", "what": "How dichlorofluoroyttrium ionises, takes up an electron and breaks into ions, in the gas", "formula": "Cl2FY", "about": "Each species is calculated as one molecule in vacuum, in its lowest form found. Molecules are chosen to fill series, and some have never been made.", "series": ["The ions of MFCl2, in the gas", "The ions of YCl2X, in the gas", "The ions of YF₃₋ₙClₙ, in the gas", "Ions by the loss of F from MFCl2, in the gas", "Ions by the loss of X from YCl2X, in the gas", "Ions by the loss of Cl from MFCl2, in the gas", "Ions by the loss of Cl from YCl2X, in the gas"], "method": {"program": "PySCF 2.15.1, with density fitting. Our own code converges most of its orbitals, by direct minimisation, moves the atoms, and does some of its sums in a faster order.", "structures": "Relaxed in ωB97X-D3(BJ) and def2-TZVP (def2-SVP on C and H past 12 atoms), with core potentials beyond Kr, and with diffuse s and p functions for an anion. Differences of its forces gave the harmonic vibrations. Hirshfeld's charges and spins rest on spherical, spin-restricted Hartree–Fock atoms in their ground configurations, with fractional fillings.", "search": "A neutral's shapes, conformers and spins were searched with the learned potential OrbMol-v2, and then with DFT. Each ion was relaxed in its likely spins, first in def2-SVP, from the neutral's structure, from forms that the potential proposed and, with up to 8 atoms, from stretched and bent ones. It's the lowest form that any start reached, even if its bonds changed. Other isomers weren't searched for, and may lie lower.", "energies": "Differences of single points on those structures, with all electrons and scalar relativity (X2C), in x2c-TZVPPall with diffuse s, p and d functions (on H, x2c-TZVPall with a diffuse s). Each electronic state is the lowest found in ωB97X-D3(BJ), and the other methods start from it. Open shells are unrestricted, and so is a singlet where that was found to lower it. The main method is ωB97M-V, whose VV10 term is added after convergence, and B2GP-PLYP is a double hybrid. Each species has the spin that is lowest in ωB97M-V, unless all three other functionals put another lower. PBE0, and r²SCAN more so, tend to spread a hole or an extra electron too widely, which makes such ions too stable. An anion counts only if it holds its electron, in ωB97M-V and at its own structure, since the energy of one that doesn't depends on the basis.", "CCSD(T)": "On BHandHLYP's determinant of the same state, in x2c-QZVPPall with diffuse s to f functions (on H, x2c-TZVPPall with diffuse s and p). The empty orbitals are cut to the natural ones with fillings over about 10⁻⁴, and MP2 adds the rest. The valence is correlated, with the outer core of groups 1 to 12 and the filled d shell of groups 13 and 14. It isn't extrapolated to a complete basis.", "shared_terms": "Every method's value includes the same spin–orbit shift, from two-component X2C with Boettger's screening, in a split-valence basis, with 30% exact and 70% non-collinear Slater exchange, whose spin part is scaled where a transition metal's spin would otherwise change. In tests that scaling itself lowered a state by up to 0.14 eV (2% of an ionisation energy), and which states had it isn't recorded. The shift can also miss much of a degenerate level's lowering, which matters most in small radicals of heavy metals. Adiabatic values and thresholds are for 0 K, with the same unscaled zero-point energies. Vertical ones have none. An affinity is positive where the anion lies below the neutral.", "neutrals_whose_search_was_refined_in_PBE0-D3(BJ)_in_dft": ["YFCl2", "YCl2"]}, "checks_against_measurements": ["On 24 measured vertical ionisation energies of transition metals' compounds (d⁰ and d¹⁰ halides and oxides, metallocenes and two carbonyls), ωB97M-V is off by a mean of 0.22 eV (2.3%), which passes the limit of 5% that was set beforehand, as do its trends. It had no case like this one, so this counts as unchecked.", "On 23 measured adiabatic ionisation energies of transition metals' compounds (small oxides, carbonyls, Cp compounds and three monofluorides), ωB97M-V is off by a mean of 0.22 eV (2.9%), which passes the limit of 5% that was set beforehand, as do its trends. It had no case like this one, so this counts as unchecked.", "On 36 measured adiabatic electron affinities of transition metals' compounds (mostly oxides and carbonyls, with only two halides), ωB97M-V is off by a mean of 0.20 eV (9.8%), which passes the limit of 12% that was set beforehand, as do its trends. It had no case like this one, so this counts as unchecked.", "On 14 measured vertical detachment energies (two thirds of them of metal halides' closed-shell anions), ωB97M-V is off by a mean of 0.13 eV (2.7%), but that is too few to judge. It gave no value for 1 more. Its mean signed error is -2.0%, and its largest is 0.22 eV. Its differences between related molecules are 17% off, and 5 of the 5 that are clearly not zero have the right sign. The other methods' mean errors are PBE0-D3(BJ) 11.1% on 14, r²SCAN-D4 15.0% on 14, B2GP-PLYP-D3(BJ) 5.4% on 14, CCSD(T) 1.2% on 14.", "On 16 measured thresholds of dissociative ionisation (of halomethanes, three hydrides and three carbonyls), ωB97M-V is off by a mean of 0.25 eV (2.1%), which passes the limit of 3% that was set beforehand, as do its trends. It had no case like this one, so this counts as unchecked.", "Vertical affinities and the other thresholds have no check of their own."], "check_of_the_search": "120 of these molecules, of up to 25 atoms, were drawn at random and calculated again from other starts, with twice the search. Of 63 main-group ones, 59 kept their ionisation energies and adiabatic affinity within 0.05 eV (about 0.5% of an ionisation energy), and in 1 a value changed by over 0.2 eV or only one search found the ion. Of 57 with a transition metal, 54 kept their ionisation energies and adiabatic affinity within 0.05 eV (about 0.5% of an ionisation energy), and in none a value changed by over 0.2 eV or only one search found the ion.", "check_in_a_second_code": "Psi4 1.11 repeated ωB97M-V's single points for 56 small molecules drawn at random, from its own first guess and with no search for the electronic state. Of 99 adiabatic ionisation energies and affinities, 88 agree within 0.02 eV (about 0.2% of an ionisation energy, or 1% of an affinity), and 9 differ by over 0.1 eV. In 8 of those Psi4's total energies are the higher, as they would be if it stopped in a higher state. The median difference is 0.3 meV. ", "ionisation": {"vertical_ionisation_energy": {"eV": {"ωB97M-V": 11.61, "PBE0-D3(BJ)": 11.12, "r²SCAN-D4": 10.89, "B2GP-PLYP-D3(BJ)": 11.44, "CCSD(T)": 11.68}, "agreement": "They agree on its sign, and span 0.79 eV (7% of ωB97M-V's).", "of_which_eV": {"spin–orbit": -0.01}}, "adiabatic_ionisation_energy": {"eV": {"ωB97M-V": 10.51, "PBE0-D3(BJ)": 10.33, "r²SCAN-D4": 10.24, "B2GP-PLYP-D3(BJ)": 10.53, "CCSD(T)": 10.63}, "agreement": "They agree on its sign, and span 0.39 eV (4% of ωB97M-V's).", "of_which_eV": {"zero-point": 0.01, "spin–orbit": 0.0}}, "the_ion's_relaxation_from_the_neutral's_structure_in_ωB97M-V_eV": -1.11, "the_orbital_that_is_emptied_in_ωB97M-V": {"percent_on": {"Cl 3p": 98}, "rms_radius_Å": 2.4, "without_that_electron_it_is_a": "doublet"}}, "attachment": {"vertical_electron_affinity": {"eV": {"ωB97M-V": 1.11, "PBE0-D3(BJ)": 1.28, "r²SCAN-D4": 1.31, "B2GP-PLYP-D3(BJ)": 1.22, "CCSD(T)": 1.2}, "agreement": "They agree on its sign, and span 0.20 eV (18% of ωB97M-V's).", "of_which_eV": {"spin–orbit": 0.0}}, "adiabatic_electron_affinity": {"eV": {"ωB97M-V": 1.26, "PBE0-D3(BJ)": 1.38, "r²SCAN-D4": 1.4, "B2GP-PLYP-D3(BJ)": 1.36, "CCSD(T)": 1.39}, "agreement": "They agree on its sign, and span 0.14 eV (11% of ωB97M-V's).", "of_which_eV": {"zero-point": 0.01, "spin–orbit": 0.0}}, "anion's_vertical_detachment_energy": {"eV": {"ωB97M-V": 1.46, "PBE0-D3(BJ)": 1.59, "r²SCAN-D4": 1.57, "B2GP-PLYP-D3(BJ)": 1.56, "CCSD(T)": 1.59}, "agreement": "They agree on its sign, and span 0.13 eV (9% of ωB97M-V's).", "of_which_eV": {"spin–orbit": 0.0}}, "the_ion's_relaxation_from_the_neutral's_structure_in_ωB97M-V_eV": -0.13, "the_extra_electron's_orbital_in_the_relaxed_anion_in_ωB97M-V": {"percent_on": {"Y 5s": 47, "Y 4d": 28, "beyond the free atoms' filled and partly filled shells": 23}, "rms_radius_Å": 2.2, "without_that_electron_it_is_a": "singlet"}}, "breaking": {"a_threshold_is": "The least energy that an electron has to bring, for two parts at rest in their lowest forms. An ion can appear later than that, since no barrier or rate of breaking is calculated, and attachment happens only at the molecule's resonances, which aren't calculated either. A negative threshold means that the step gives out energy. To break a bond into neutrals or an ion pair, an electron usually has to excite the molecule first, which can take several eV more than the energy given. Only the breaks that are listed were calculated, and another, such as one within a ligand or the loss of H2 or HX, may need less.", "breaks": [{"parts": [{"species": "YCl2", "name": "yttrium dichloride", "spins": {"YCl2": "doublet", "YCl2⁺": "singlet", "YCl2⁻": "singlet"}, "in_ωB97M-V_eV": {"adiabatic ionisation energy": 6.56, "adiabatic electron affinity": 1.59}}, {"species": "F", "name": "fluorine atom", "spins": {"F": "doublet", "F⁺": "triplet", "F⁻": "singlet"}, "in_ωB97M-V_eV": {"adiabatic ionisation energy": 17.43, "adiabatic electron affinity": 3.34}}], "thresholds": [{"bond dissociation energy at 0 K": "YFCl2 → YCl2 + F", "eV": {"ωB97M-V": 6.83, "PBE0-D3(BJ)": 6.63, "r²SCAN-D4": 6.79, "B2GP-PLYP-D3(BJ)": 6.7, "CCSD(T)": 6.83}, "agreement": "They agree on its sign, and span 0.20 eV (3% of ωB97M-V's).", "of_which_eV": {"zero-point": -0.05, "spin–orbit": 0.0}}, {"dissociative ionisation": "e⁻ + YFCl2 → YCl2⁺ + F + 2 e⁻", "eV": {"ωB97M-V": 13.39, "PBE0-D3(BJ)": 13.21, "r²SCAN-D4": 13.31, "B2GP-PLYP-D3(BJ)": 13.33, "CCSD(T)": 13.47}, "agreement": "They agree on its sign, and span 0.26 eV (2% of ωB97M-V's).", "of_which_eV": {"zero-point": -0.04, "spin–orbit": 0.0}, "dissociation_energy_of_YFCl2⁺_into_these_in_ωB97M-V_eV": 2.88}, {"dissociative ionisation": "e⁻ + YFCl2 → YCl2 + F⁺ + 2 e⁻", "eV": {"ωB97M-V": 24.26, "PBE0-D3(BJ)": 24.06, "r²SCAN-D4": 24.31, "B2GP-PLYP-D3(BJ)": 24.07, "CCSD(T)": 24.16}, "agreement": "They agree on its sign, and span 0.25 eV (1% of ωB97M-V's).", "of_which_eV": {"zero-point": -0.05, "spin–orbit": 0.0}, "dissociation_energy_of_YFCl2⁺_into_these_in_ωB97M-V_eV": 13.75}, {"dissociative attachment": "e⁻ + YFCl2 → YCl2⁻ + F", "eV": {"ωB97M-V": 5.24, "PBE0-D3(BJ)": 5.27, "r²SCAN-D4": 5.6, "B2GP-PLYP-D3(BJ)": 5.18, "CCSD(T)": 5.19}, "agreement": "They agree on its sign, and span 0.42 eV (8% of ωB97M-V's).", "of_which_eV": {"zero-point": -0.06, "spin–orbit": 0.0}, "dissociation_energy_of_YFCl2⁻_into_these_in_ωB97M-V_eV": 6.5}, {"dissociative attachment": "e⁻ + YFCl2 → YCl2 + F⁻", "eV": {"ωB97M-V": 3.5, "PBE0-D3(BJ)": 3.41, "r²SCAN-D4": 3.5, "B2GP-PLYP-D3(BJ)": 3.35, "CCSD(T)": 3.49}, "agreement": "They agree on its sign, and span 0.15 eV (4% of ωB97M-V's).", "of_which_eV": {"zero-point": -0.05, "spin–orbit": 0.0}, "dissociation_energy_of_YFCl2⁻_into_these_in_ωB97M-V_eV": 4.75}, {"ion pair": "e⁻ + YFCl2 → YCl2⁺ + F⁻ + e⁻", "eV": {"ωB97M-V": 10.06, "PBE0-D3(BJ)": 9.99, "r²SCAN-D4": 10.02, "B2GP-PLYP-D3(BJ)": 9.98, "CCSD(T)": 10.13}, "agreement": "They agree on its sign, and span 0.15 eV (1% of ωB97M-V's).", "of_which_eV": {"zero-point": -0.04, "spin–orbit": 0.0}}]}, {"parts": [{"species": "YFCl", "name": "chlorofluoroyttrium", "spins": {"YFCl": "doublet", "YFCl⁺": "singlet", "YFCl⁻": "singlet"}, "in_ωB97M-V_eV": {"adiabatic ionisation energy": 6.48, "adiabatic electron affinity": 1.34}}, {"species": "Cl", "name": "chlorine atom", "spins": {"Cl": "doublet", "Cl⁺": "triplet", "Cl⁻": "singlet"}, "in_ωB97M-V_eV": {"adiabatic ionisation energy": 12.99, "adiabatic electron affinity": 3.59}}], "thresholds": [{"bond dissociation energy at 0 K": "YFCl2 → YFCl + Cl", "eV": {"ωB97M-V": 5.34, "PBE0-D3(BJ)": 5.22, "r²SCAN-D4": 5.29, "B2GP-PLYP-D3(BJ)": 5.23, "CCSD(T)": 5.29}, "agreement": "They agree on its sign, and span 0.12 eV (2% of ωB97M-V's).", "of_which_eV": {"zero-point": -0.03, "spin–orbit": -0.04}}, {"dissociative ionisation": "e⁻ + YFCl2 → YFCl⁺ + Cl + 2 e⁻", "eV": {"ωB97M-V": 11.82, "PBE0-D3(BJ)": 11.75, "r²SCAN-D4": 11.77, "B2GP-PLYP-D3(BJ)": 11.81, "CCSD(T)": 11.86}, "agreement": "They agree on its sign, and span 0.11 eV (1% of ωB97M-V's).", "of_which_eV": {"zero-point": -0.02, "spin–orbit": -0.04}, "dissociation_energy_of_YFCl2⁺_into_these_in_ωB97M-V_eV": 1.31}, {"dissociative ionisation": "e⁻ + YFCl2 → YFCl + Cl⁺ + 2 e⁻", "eV": {"ωB97M-V": 18.33, "PBE0-D3(BJ)": 18.19, "r²SCAN-D4": 18.32, "B2GP-PLYP-D3(BJ)": 18.12, "CCSD(T)": 18.19}, "agreement": "They agree on its sign, and span 0.21 eV (1% of ωB97M-V's).", "of_which_eV": {"zero-point": -0.03, "spin–orbit": -0.01}, "dissociation_energy_of_YFCl2⁺_into_these_in_ωB97M-V_eV": 7.81}, {"dissociative attachment": "e⁻ + YFCl2 → YFCl⁻ + Cl", "eV": {"ωB97M-V": 4.0, "PBE0-D3(BJ)": 4.0, "r²SCAN-D4": 4.2, "B2GP-PLYP-D3(BJ)": 3.92, "CCSD(T)": 3.78}, "agreement": "They agree on its sign, and span 0.42 eV (11% of ωB97M-V's).", "of_which_eV": {"zero-point": -0.04, "spin–orbit": -0.04}, "dissociation_energy_of_YFCl2⁻_into_these_in_ωB97M-V_eV": 5.25}, {"dissociative attachment": "e⁻ + YFCl2 → YFCl + Cl⁻", "eV": {"ωB97M-V": 1.75, "PBE0-D3(BJ)": 1.7, "r²SCAN-D4": 1.72, "B2GP-PLYP-D3(BJ)": 1.73, "CCSD(T)": 1.76}, "agreement": "They agree on its sign, and span 0.06 eV (3% of ωB97M-V's).", "of_which_eV": {"zero-point": -0.03, "spin–orbit": 0.0}, "dissociation_energy_of_YFCl2⁻_into_these_in_ωB97M-V_eV": 3.01}, {"ion pair": "e⁻ + YFCl2 → YFCl⁺ + Cl⁻ + e⁻", "eV": {"ωB97M-V": 8.24, "PBE0-D3(BJ)": 8.23, "r²SCAN-D4": 8.2, "B2GP-PLYP-D3(BJ)": 8.3, "CCSD(T)": 8.33}, "agreement": "They agree on its sign, and span 0.13 eV (2% of ωB97M-V's).", "of_which_eV": {"zero-point": -0.02, "spin–orbit": 0.0}}]}], "notes": ["In ωB97M-V the lowest dissociative ionisation here is e⁻ + YFCl2 → YFCl⁺ + Cl + 2 e⁻, at 11.82 eV. It's the lowest in the other methods too.", "In ωB97M-V the lowest dissociative attachment here is e⁻ + YFCl2 → YFCl + Cl⁻, at 1.75 eV. It's the lowest in the other methods too."]}, "structures": [{"species": "YFCl2", "spin": "singlet", "in_ωB97X-D3(BJ)": {"parts": [{"part": "Y", "count": 1, "Hirshfeld_charge_e": 0.97}, {"part": "F", "count": 1, "distances_Å": {"Y–F": 1.979}, "Hirshfeld_charge_e": -0.35}, {"part": "Cl", "count": 2, "distances_Å": {"Y–Cl": 2.448}, "Hirshfeld_charge_e": -0.31}], "angles_degrees": {"Cl–Y–Cl": [122], "Cl–Y–F": [119]}, "zero_point_energy_eV": 0.099, "harmonic_wavenumbers_cm⁻¹": "48 79 120 350 394 602", "atoms_Å": "Y 0.000 0.000 0.000; F -0.408 -0.122 -1.932; Cl 1.743 1.552 0.740; Cl -1.270 -1.392 1.564"}}, {"species": "YFCl2⁺", "spin": "doublet", "⟨S²⟩_in_ωB97M-V": 0.76, "starts_relaxed": {"by the learned potential": 20, "by DFT": 8}, "in_ωB97X-D3(BJ)": {"parts": [{"part": "Y", "count": 1, "Hirshfeld_charge_e": 1.24, "Hirshfeld_spin": 0.01}, {"part": "F", "count": 1, "distances_Å": {"Y–F": 1.915}, "Hirshfeld_charge_e": -0.28, "Hirshfeld_spin": 0.0}, {"part": "Cl", "count": 2, "distances_Å": {"Y–Cl": 2.505}, "Hirshfeld_charge_e": 0.02, "Hirshfeld_spin": 0.5}], "angles_degrees": {"Cl–Y–Cl": [64], "Cl–Y–F": [116]}, "zero_point_energy_eV": 0.106, "harmonic_wavenumbers_cm⁻¹": "87 97 214 265 370 676", "atoms_Å": "Y 0.000 0.000 0.000; F 0.250 -1.154 -1.508; Cl 1.863 0.059 1.674; Cl -0.432 -1.136 2.190"}}, {"species": "YFCl2⁻", "spin": "doublet", "⟨S²⟩_in_ωB97M-V": 0.75, "starts_relaxed": {"by the learned potential": 20, "by DFT": 8}, "in_ωB97X-D3(BJ)": {"parts": [{"part": "Y", "count": 1, "Hirshfeld_charge_e": 0.21, "Hirshfeld_spin": 0.95}, {"part": "F", "count": 1, "distances_Å": {"Y–F": 2.019}, "Hirshfeld_charge_e": -0.4, "Hirshfeld_spin": 0.01}, {"part": "Cl", "count": 2, "distances_Å": {"Y–Cl": 2.523}, "Hirshfeld_charge_e": -0.41, "Hirshfeld_spin": 0.02}], "angles_degrees": {"Cl–Y–Cl": [114], "Cl–Y–F": [111]}, "zero_point_energy_eV": 0.089, "harmonic_wavenumbers_cm⁻¹": "70 94 112 302 322 534", "atoms_Å": "Y 0.000 0.000 0.000; F -0.296 -0.009 -1.997; Cl 1.912 1.515 0.644; Cl 0.214 -2.348 0.895"}}], "run_times": ["ωB97X-D3(BJ) relaxations of a neutral species, with its vibrations, and its single points in four functionals and with spin–orbit coupling, and its ions at that structure, its Hartree–Fock orbitals and its dipole in small fields, in PySCF, 5 runs (1 to 4 atoms): 14 to 406 s each on 4 vCPUs (AMD EPYC).", "CCSD(T) in a quadruple-zeta basis, in PySCF, 12 runs (3 to 4 atoms): 27 to 816 s each on 8 vCPUs (AMD EPYC, Intel Xeon).", "search over the ions' shapes, conformers and spins, with the learned potential OrbMol-v2, 3 runs (3 to 4 atoms): 18 to 27 s each on 4 vCPUs (AMD EPYC, Intel Xeon).", "ωB97X-D3(BJ) relaxations of a cation, with its vibrations, and its single points in four functionals and with spin–orbit coupling, in PySCF, 5 runs (1 to 4 atoms): 10 to 539 s each on 4 vCPUs (AMD EPYC).", "ωB97X-D3(BJ) relaxations of an anion, with its vibrations, and its single points in four functionals and with spin–orbit coupling, in PySCF, 5 runs (1 to 4 atoms): 13 to 323 s each on 4 vCPUs (AMD EPYC).", "CCSD(T) in a quadruple-zeta basis, in PySCF, 6 runs (1 atoms): 6 to 10 s each on 4 vCPUs (AMD EPYC).", "search over shapes, conformers and spins, with the learned potential OrbMol-v2 (3 atoms): 12 s on 4 vCPUs (AMD EPYC)."]}